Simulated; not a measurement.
{"material": "amorphous SiO₂/largely crystalline HfO₂ with an oxide layer of 75% Ge and 25% Pm", "family": "dipole layers between amorphous silica and largely crystalline hafnia", "design": {"dopant": "Ge", "codopant": "Pm", "share": 25}, "added_cations_1e14_per_cm2": {"Ge": 5.44, "Pm": 1.81}, "method": "Learned potentials made this structure. NEP89 quenched the two films, and PET-MAD relaxed them, and then, with every mass set to 25 u, melted the middle of the stack at 5000 K, held it at 3200 K for 4.5 ps, cooled it to 1400 K in 9 ps and then to 100 K, and relaxed it. r²SCAN in our DFT code at 500 eV (PAW, Γ point, dipole correction) then relaxed it for up to 12 steps, towards 0.12 eV/Å. Atoms tagged 0 stayed where the potentials put them, and those tagged 2 moved as one body. The undoped stacks' and crystalline oxides' values were calculated beforehand in our DFT code, with the same PAW files. A threshold shift is the vacuum step of a blank, which is the same stack with a layer of HfO₂, less this stack's. The learned potential is poor for open 4f shells, so it melted La in place of Pm, and only the DFT relaxation tells the two apart. There Pm is trivalent, with its 4f electrons held in the core, so their levels are left out of the gap.", "check_against_measurements": "This method missed its check: for six elements, differences between mean shifts were 0.32 V off, where 0.25 was allowed and predicting no change gives 0.44. That supports a large change's direction, and not its size. The other quantities are unchecked. No measured shift was compared for Ge. No measured shift was compared for Pm.", "limits": "There is no silicon channel, gate metal or fixed charge, and the layer was put at the interface by hand. The potentials have no explicit long-range electrostatics. PET-MAD's energies favour large dipoles more than r²SCAN's do, so it probably exaggerates differences between layers. The slab's free faces can set its gap. The melt's height is fixed by an assumed volume for each oxide, which the added thickness mostly repeats.", "note": "This is one small glass. Its step scatters from glass to glass by 0.6 to 1.2 V, depending on the layer, so only the mean of many is a prediction. A state's shares are as our DFT code divides it among the atoms, and another division would give other shares.", "caution": "Some of these results are doubtful; see the notes after them.", "zero_of_the_shifts": "The blank only adds HfO₂ to HfO₂, which should shift nothing, yet its vacuum step lies 0.26 ± 0.05 V from that of the stack with no layer, for an unknown cause. So the zero of these shifts is unsure by about that much, and those from the blank were mostly more negative than the measured ones. This layer's mean shift is negative from the blank and positive from the stack with no layer, so the calculation doesn't show which way it moves a threshold.", "threshold_shift_of_all_cells_V": {"mean": -0.128, "standard_error": 0.075, "cells": 126, "mean_from_the_stack_with_no_layer": 0.147}, "r2SCAN": {"vacuum_step_hafnia_less_silica_eV": -0.426, "slab_gap_eV": 3.806, "highest_filled_state_shares": {"O": 0.95, "Si": 0.0, "Hf": 0.05, "Ge": 0.0, "Pm": 0.0}, "lowest_empty_state_shares": {"O": 0.58, "Si": 0.02, "Hf": 0.13, "Ge": 0.24, "Pm": 0.03}, "threshold_shift_V": -0.458, "largest_force_left_eV_per_angstrom": 0.099, "dopants": {"Ge": {"effective_coordination_number": 4.06, "oxygen_bond_angstrom": 1.773, "share_of_its_oxygens_on_Si": 0.23, "share_of_its_oxygens_on_Hf": 0.64}, "Pm": {"effective_coordination_number": 4.81, "oxygen_bond_angstrom": 2.332, "share_of_its_oxygens_on_Si": 0.5, "share_of_its_oxygens_on_Hf": 0.4}}, "Si_O_Si_bridges": 43, "oxygens_on_one_Si": 10, "O_O_bonds": 0}, "structure_from_the_learned_potentials": {"cell_angstrom": [10.5, 10.5, 29.0], "elements": "O Si O O O O Si O O O Si O O Si O O Si Si Si O O Si O O O Si Si O Si O O O Si O O Si Si O O Si O Si O Si O O O O Si Si O O Si O O Si O O Si O O O O O O O Si O O O Si O O O Hf O O O O O Hf O O Hf O O Hf O O O Hf O O O Hf O O O Hf O Hf O O O O O O O O O O O Hf O O Hf Hf Hf O O Hf O O Hf Hf Hf Hf Hf Hf Hf O O O Hf Hf Hf O O O O O O Hf O Ge Ge Ge O O Ge O O Pm O O O Pm O O O O Ge O O O O Ge", "tags": "01001000101100110111010010110011010010011000100000010010000101110110111111221222111211221221211221211122211212222211212222212122211111112111121211111111111111111111111", "positions_angstrom": [[7.891, 5.193, 6.376], [9.233, 1.969, 10.664], [6.822, 0.282, 8.105], [1.609, 0.13, 8.056], [2.074, 1.341, 10.239], [0.536, 1.276, 5.934], [8.693, 3.921, 7.04], [8.406, 7.182, 8.077], [4.415, 9.302, 12.142], [0.491, 7.145, 7.969], [9.854, 4.482, 9.833], [7.815, 1.695, 9.936], [2.058, 3.404, 5.426], [9.74, 7.282, 9.016], [9.886, 6.065, 10.08], [6.846, 8.824, 10.065], [4.563, 2.6, 8.314], [3.85, 7.87, 11.687], [1.831, 4.695, 11.098], [6.192, 4.439, 11.721], [5.439, 8.671, 7.809], [4.324, 7.498, 16.457], [3.94, 5.146, 5.287], [1.858, 6.798, 5.696], [2.859, 5.527, 10.166], [4.308, 0.776, 5.986], [6.007, 5.877, 11.091], [2.528, 7.61, 12.602], [6.03, 9.64, 8.959], [7.02, 7.79, 5.903], [6.498, 0.399, 12.336], [3.255, 7.032, 15.327], [7.302, 1.797, 8.372], [9.386, 8.438, 10.104], [4.41, 7.724, 5.541], [0.564, 7.515, 6.373], [7.994, 8.186, 10.972], [9.622, 7.086, 5.745], [4.414, 2.258, 5.237], [3.192, 2.234, 10.968], [9.584, 1.308, 12.096], [1.221, 1.483, 8.858], [6.127, 2.892, 8.412], [3.434, 6.524, 6.023], [7.525, 6.601, 11.136], [3.928, 3.719, 7.36], [5.436, 10.142, 5.628], [4.317, 1.161, 7.577], [8.194, 6.815, 6.497], [3.628, 3.622, 5.771], [8.135, 2.38, 7.088], [0.892, 4.039, 9.898], [0.884, 2.815, 6.355], [3.536, 6.479, 7.633], [10.203, 1.549, 9.423], [1.424, 10.497, 6.434], [8.848, 4.271, 8.601], [2.868, 0.084, 5.698], [5.616, 8.594, 6.192], [9.184, 3.591, 11.0], [0.703, 9.109, 6.116], [5.004, 6.776, 12.025], [2.608, 3.453, 11.828], [5.062, 0.023, 9.937], [10.112, 3.799, 6.267], [4.03, 2.87, 9.773], [3.833, 6.441, 9.248], [1.507, 2.741, 7.871], [5.37, 5.956, 9.57], [8.202, 8.652, 12.487], [5.117, 0.112, 11.564], [3.628, 7.873, 10.056], [6.076, 6.011, 19.974], [6.434, 0.843, 20.182], [10.013, 0.629, 22.234], [8.265, 10.013, 21.947], [10.133, 8.787, 19.768], [6.513, 9.691, 23.758], [8.264, 7.289, 21.754], [8.261, 2.039, 21.747], [7.497, 9.844, 13.992], [8.052, 1.225, 14.342], [10.122, 5.98, 20.031], [4.762, 8.543, 23.336], [8.356, 0.16, 18.372], [4.861, 1.609, 14.714], [1.262, 8.545, 23.339], [1.262, 4.766, 21.949], [6.37, 8.525, 19.208], [4.762, 10.014, 21.944], [8.262, 3.29, 23.333], [4.887, 4.364, 17.881], [8.263, 4.764, 21.947], [0.572, 7.634, 14.696], [8.25, 1.797, 19.572], [3.014, 1.998, 23.703], [3.017, 7.249, 23.712], [1.148, 1.323, 17.853], [6.512, 5.878, 22.238], [1.035, 3.848, 18.519], [9.857, 5.122, 18.14], [1.007, 9.164, 16.968], [4.76, 4.766, 21.948], [6.509, 7.25, 23.706], [6.512, 1.998, 23.701], [0.373, 1.976, 14.743], [4.065, 9.106, 16.763], [4.759, 7.29, 21.752], [2.991, 0.832, 19.778], [4.76, 2.039, 21.747], [10.009, 1.997, 23.706], [1.262, 10.014, 21.946], [3.012, 0.629, 22.232], [1.259, 7.292, 21.757], [8.716, 3.641, 13.596], [8.37, 8.829, 18.871], [8.264, 8.542, 23.338], [4.582, 2.793, 16.35], [3.011, 9.691, 23.759], [1.259, 2.042, 21.749], [4.761, 3.29, 23.333], [10.014, 9.689, 23.762], [10.01, 7.247, 23.715], [1.078, 7.47, 19.676], [10.012, 5.88, 22.241], [2.858, 4.984, 18.423], [1.261, 3.292, 23.335], [6.514, 0.627, 22.231], [3.011, 5.88, 22.24], [0.97, 2.854, 16.441], [4.069, 6.77, 17.89], [2.995, 6.139, 20.119], [7.505, 5.308, 17.55], [2.445, 10.163, 17.868], [4.869, 2.052, 19.636], [4.684, 7.658, 19.675], [6.512, 4.438, 23.761], [5.323, 1.7, 17.76], [2.846, 8.702, 19.313], [10.283, 4.382, 16.3], [5.953, 4.098, 15.374], [10.012, 4.438, 23.763], [1.375, 2.204, 19.673], [3.01, 4.438, 23.763], [4.218, 10.423, 15.254], [10.174, 8.401, 16.103], [6.805, 5.592, 15.863], [8.034, 6.107, 14.816], [5.799, 7.02, 16.024], [6.343, 4.768, 18.803], [0.939, 5.365, 12.224], [3.246, 0.932, 16.435], [6.367, 2.793, 13.218], [9.249, 7.572, 17.402], [2.778, 3.732, 16.507], [3.202, 3.366, 19.662], [9.413, 5.819, 13.098], [9.005, 3.414, 18.72], [5.736, 9.614, 14.812], [4.201, 1.424, 11.935], [2.796, 9.718, 14.408], [9.474, 2.086, 13.738], [6.562, 3.307, 19.711], [1.258, 6.286, 18.026], [8.935, 9.263, 15.26], [10.106, 1.237, 20.178], [2.271, 8.047, 14.284]]}, "structure_after_r2SCAN": {"cell_angstrom": [10.5, 10.5, 29.0], "elements": "O Si O O O O Si O O O Si O O Si O O Si Si Si O O Si O O O Si Si O Si O O O Si O O Si Si O O Si O Si O Si O O O O Si Si O O Si O O Si O O Si O O O O O O O Si O O O Si O O O Hf O O O O O Hf O O Hf O O Hf O O O Hf O O O Hf O O O Hf O Hf O O O O O O O O O O O Hf O O Hf Hf Hf O O Hf O O Hf Hf Hf Hf Hf Hf Hf O O O Hf Hf Hf O O O O O O Hf O Ge Ge Ge O O Ge O O Pm O O O Pm O O O O Ge O O O O Ge", "tags": "01001000101100110111010010110011010010011000100000010010000101110110111111221222111211221221211221211122211212222211212222212122211111112111121211111111111111111111111", "positions_angstrom": [[7.891, 5.193, 6.376], [9.229, 1.965, 10.636], [6.822, 0.282, 8.105], [1.609, 0.13, 8.056], [2.046, 1.365, 10.25], [0.536, 1.276, 5.934], [8.693, 3.921, 7.04], [8.406, 7.182, 8.077], [4.442, 9.301, 12.11], [0.491, 7.145, 7.969], [9.881, 4.484, 9.811], [7.81, 1.711, 9.921], [2.058, 3.404, 5.426], [9.74, 7.282, 9.016], [9.871, 6.064, 10.073], [6.828, 8.798, 10.05], [4.563, 2.6, 8.314], [3.854, 7.885, 11.63], [1.808, 4.745, 11.109], [6.183, 4.418, 11.737], [5.439, 8.671, 7.809], [4.168, 7.493, 16.282], [3.94, 5.146, 5.287], [1.858, 6.798, 5.696], [2.84, 5.59, 10.187], [4.308, 0.776, 5.986], [5.994, 5.847, 11.095], [2.474, 7.641, 12.443], [6.03, 9.64, 8.959], [7.02, 7.79, 5.903], [6.473, 0.465, 12.278], [3.113, 7.039, 15.137], [7.302, 1.797, 8.372], [9.372, 8.434, 10.1], [4.41, 7.724, 5.541], [0.564, 7.515, 6.373], [7.978, 8.173, 10.963], [9.622, 7.086, 5.745], [4.414, 2.258, 5.237], [3.161, 2.271, 10.966], [9.533, 1.269, 12.05], [1.221, 1.483, 8.858], [6.127, 2.892, 8.412], [3.434, 6.524, 6.023], [7.522, 6.576, 11.143], [3.928, 3.719, 7.36], [5.436, 10.142, 5.628], [4.317, 1.161, 7.577], [8.194, 6.815, 6.497], [3.628, 3.622, 5.771], [8.135, 2.38, 7.088], [0.923, 4.074, 9.866], [0.884, 2.815, 6.355], [3.536, 6.479, 7.633], [10.192, 1.549, 9.39], [1.424, 10.497, 6.434], [8.848, 4.271, 8.601], [2.868, 0.084, 5.698], [5.616, 8.594, 6.192], [9.229, 3.584, 10.978], [0.703, 9.109, 6.116], [4.988, 6.776, 11.996], [2.6, 3.5, 11.822], [5.056, 0.038, 9.911], [10.112, 3.799, 6.267], [4.005, 2.882, 9.76], [3.846, 6.44, 9.242], [1.507, 2.741, 7.871], [5.369, 5.912, 9.566], [8.14, 8.675, 12.458], [5.089, 0.138, 11.534], [3.691, 7.902, 9.992], [5.846, 5.975, 19.778], [6.212, 0.8, 19.97], [9.778, 0.586, 22.022], [8.031, 9.969, 21.735], [9.894, 8.73, 19.559], [6.279, 9.647, 23.547], [8.03, 7.246, 21.543], [8.026, 1.996, 21.535], [7.389, 9.854, 13.94], [7.938, 1.242, 14.3], [9.911, 5.93, 19.808], [4.528, 8.5, 23.124], [8.144, 0.108, 18.157], [4.732, 1.627, 14.553], [1.027, 8.502, 23.128], [1.027, 4.723, 21.737], [6.164, 8.48, 19.0], [4.528, 9.97, 21.732], [8.027, 3.247, 23.121], [4.712, 4.376, 17.659], [8.029, 4.721, 21.735], [0.43, 7.643, 14.493], [8.033, 1.754, 19.349], [2.779, 1.955, 23.491], [2.783, 7.206, 23.5], [0.97, 1.269, 17.668], [6.278, 5.835, 22.026], [0.834, 3.805, 18.321], [9.651, 5.084, 17.924], [0.878, 9.088, 16.815], [4.526, 4.722, 21.736], [6.275, 7.207, 23.495], [6.277, 1.955, 23.489], [0.31, 1.925, 14.583], [3.91, 9.099, 16.604], [4.524, 7.247, 21.54], [2.786, 0.794, 19.59], [4.526, 1.996, 21.535], [9.774, 1.954, 23.494], [1.027, 9.971, 21.734], [2.778, 0.586, 22.02], [1.025, 7.249, 21.545], [8.582, 3.588, 13.486], [8.161, 8.775, 18.621], [8.029, 8.499, 23.126], [4.424, 2.821, 16.175], [2.777, 9.648, 23.548], [1.024, 1.998, 21.538], [4.526, 3.247, 23.121], [9.78, 9.646, 23.551], [9.775, 7.204, 23.503], [0.862, 7.429, 19.46], [9.777, 5.837, 22.029], [2.661, 4.96, 18.216], [1.026, 3.249, 23.123], [6.28, 0.584, 22.02], [2.777, 5.837, 22.028], [0.831, 2.834, 16.288], [3.873, 6.75, 17.694], [2.761, 6.1, 19.911], [7.331, 5.299, 17.373], [2.283, 10.135, 17.699], [4.662, 1.999, 19.434], [4.481, 7.632, 19.482], [6.277, 4.395, 23.549], [5.19, 1.723, 17.557], [2.637, 8.67, 19.133], [10.111, 4.326, 16.093], [5.849, 4.089, 15.179], [9.777, 4.394, 23.551], [1.161, 2.163, 19.473], [2.776, 4.395, 23.551], [4.079, 10.445, 15.114], [10.051, 8.349, 15.934], [6.672, 5.602, 15.68], [7.92, 6.125, 14.656], [5.646, 7.013, 15.843], [6.153, 4.739, 18.611], [0.862, 5.365, 12.216], [3.099, 0.946, 16.281], [6.304, 2.748, 13.206], [9.093, 7.491, 17.184], [2.608, 3.74, 16.312], [3.008, 3.321, 19.42], [9.266, 5.671, 12.973], [8.787, 3.364, 18.487], [5.617, 9.654, 14.728], [4.164, 1.436, 11.908], [2.667, 9.741, 14.242], [9.372, 2.049, 13.669], [6.347, 3.282, 19.529], [1.058, 6.243, 17.81], [8.823, 9.302, 15.189], [9.88, 1.203, 19.959], [2.134, 8.071, 14.113]]}, "notes_on_the_results": {"known_limit": "Where our DFT code holds a lanthanide's 4f shell in the core, it uses pslibrary's PAW files with an added f projector. That projector was set by agreement with VASP, so a repeat in VASP isn't wholly independent. "}, "run_times": ["melt and quench of 2 cells with the learned potential PET-MAD, 64 runs (167 atoms): 2,065 to 4,726 s each on 4 vCPUs (AMD EPYC, Intel Xeon).", "r²SCAN relaxation in our DFT code, 127 runs (167 atoms): 105 to 1,175 s each on 16 vCPUs (AMD EPYC, Intel Xeon).", "HSE06 single point in our DFT code, 4 runs (167 atoms): 451 to 855 s each on 16 vCPUs (AMD EPYC)."]}